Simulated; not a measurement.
{"formula": "InGeTe3", "space_group": "P-31m", "property": "point defect", "of": {"defect": "Se on Te's site"}, "method": {"name": "r²SCAN+rVV10 supercell at one k-point, searched from several starting structures in PBEsol, corrected for its size, and set against HSE06's band edges", "program": "VASP 6.6.1, with our DFT code for the band edges and the permittivity, and pydefect 0.10.1 for the correction", "known_error": "This sort of defect wasn't checked systematically, but donors' levels deeper than 0.1 eV were 0.4 eV from measured ones on average, and anion vacancies' 0.6 eV; formation energies were 0.5 eV off for Schottky and Frenkel pairs, nearly all in halides, and a like calculation of neutral oxygen vacancies was 0.8 eV off."}, "notes": ["Charges from +2 to −2 were calculated, in a supercell of 50 atoms whose images lie 10.2 Å apart. There, at one mean-value k-point, away from Γ, VASP relaxed 15 defect structures with PBEsol, and then, with r²SCAN+rVV10, the best at each charge that the defect held. A relaxation stops, often at its first step in the second functional, once it is predicted to gain under 4 meV more in the first or 8 meV in the second, and that gain is counted. One that runs out of steps may have up to 50 meV left. The size correction (after Kumagai and Oba) uses a static permittivity of 10 to 22 by axis.", "An electron that might trap itself beside it wasn't sought. Only the nearest neighbours are listed, so longer bonds may be left out.", "The remaining notes are on the crystal's structure and ground state.", "Without spin–orbit coupling, a narrow gap in r²SCAN+rVV10 of a compound of Sb, Te, Hg or Tl can be too wide as well as too narrow.", "With spin–orbit coupling a gap in r²SCAN+rVV10 is usually too narrow, so it needn't be nearer the real one than the gap without."], "values": {"host_band_gap_eV": 1.05, "stable_charges": [0], "transition_levels": [], "formation_energy_with_fermi_level_at_valence_band_top_eV": {"0": 0.07}, "formation_energy_with_fermi_level_in_mid_gap_eV": 0.07, "growth_for_these_energies": {"favours_the_defect": "most", "chemical_potentials_from_elements_at_0_K_eV": {"Se": -0.42, "Te": 0.0}, "in_equilibrium_with": ["solid InGeSe₃ from OQMD"]}}, "structure": {"cell": {"a": 7.145, "c": 7.215}, "sites": [["In", "2c", "1/3", "2/3", 0], ["Ge", "2e", 0, 0, 0.1667], ["Te", "6k", 0.3468, 0, 0.2639]], "relaxed_in": "r²SCAN+rVV10", "starting_structure": "a calculated one, made by putting other elements into a structure from the Materials Project or the Crystallography Open Database and relaxing it with the learned potential PET-OMat"}, "ground_state": {"method": "r²SCAN+rVV10", "program": "our DFT code", "energy_above_hull_meV_per_atom": 0, "magnetic_order": "none"}, "notes_on_the_results": {"notes": ["Aligned by the mean electrostatic potential, HSE06's valence-band top lies 0.18 eV below r²SCAN+rVV10's, and its conduction-band bottom 0.14 eV above r²SCAN+rVV10's, whose gap is 0.73 eV with the supercell's settings. These values leave out spin–orbit coupling, which narrows the ground state's gap by 0.24 eV. Unless it is said below, a deep level stays put while those edges move, so its depth changes by that edge's shift.", "The defect is neutral at every Fermi level, with no level in the gap.", "At a charge of 0, it has 1 Ge at 2.38 Å and 2 In at 2.87 Å, where Te had 1 Ge at 2.58 Å and 2 In at 3.01 Å."]}, "run_times": {"this_property": ["Our DFT code, r²SCAN single point, 2 runs (10 atoms): 10 s (4×4×4 k-mesh) and 15 s (150 k-points) on 4 vCPUs (AMD EPYC).", "Our DFT code, r²SCAN single point with band energies (10 atoms, 81 k-points, bands at 65 k-points): 20 s on 16 vCPUs (Intel Xeon).", "Our DFT code, r²SCAN single point with band energies, 4 runs (10 atoms): from 11 s (4×4×4 k-mesh, bands at 4 k-points) to 24 s (81 k-points, bands at 54 k-points) on 4 vCPUs (AMD EPYC), summing to 68 s.", "Our DFT code, HSE06 single point with band energies (10 atoms, 4×4×4 k-mesh, bands at 5 k-points): 2.1 min on 16 vCPUs (AMD EPYC).", "Our DFT code, r²SCAN DFPT Γ-point phonons, permittivity and Born charges with their ground state (10 atoms, 81 k-points, further k-points of its own for the field's response): 75 s on 16 vCPUs (AMD EPYC).", "pydefect, finite-size charge corrections, 12 runs: 2 s each on 4 vCPUs, summing to 24 s.", "Its runs, timed or not, include those on the perfect crystal, and any on an element, but not those behind its hull of competing phases."]}}